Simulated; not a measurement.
{"formula": "NaTiVO5", "space_group": "C2/c", "property": "orbital make-up of the electronic states", "method": {"name": "r²SCAN, with Löwdin's projections of the states", "program": "our DFT code", "known_error": "In our tests on 61 crystals, our DFT code and VASP agreed within 0.05 eV on a centre and 1 point on a share nine times in ten, but another choice of orbitals often changes a share by 10 to 60% of itself, and typically moves a centre by 0.1 eV, or by 0.3 for an early metal's d and 0.7 for a metal's p."}, "notes": ["Our DFT code projects the states on free atoms' orbitals, made orthogonal by Löwdin's method, and our own script averages over energy, so counts and shares are approximate.", "A shell's centre is the mean energy of the middle 80% of its filled states, over all its element's atoms, and its marks are the means around their 10% and 90% points. Its count includes its share of the bonds, so a formally empty shell has one too.", "What a shell has below the lowest energy that is counted, as in the 2s bands of N, O and F, is left out, so its count can be short.", "Energies are from the valence-band top, and states are counted down to −12 eV. A shell may have gaps between its marks, so its centre is a mean and needn't be a level. Weight in a distant band can pull a mark far out, and the centre too.", "The shares of the highest filled and the lowest empty state are means over any states that are degenerate with them. Those within 0.3 eV can differ, since a flatter band nearby can outweigh that state.", "The rest of the states lies in shells that aren't named, such as most elements' outer s, or in no orbital, as between the atoms. Most metals' empty p shells aren't projected on, so their neighbours' counts and shares take in part of that weight.", "The remaining notes are on the crystal's structure and ground state.", "In a chromate or an alkali metal's vanadate, the gap in r²SCAN can be too wide, as four were by 15 to 23% in our tests."], "values": {"filled_shells": {"Ti 3d": {"electrons_per_atom": 1.9, "centre_eV": -2.93, "lower_mark_eV": -4.1, "upper_mark_eV": -0.9}, "V 3d": {"electrons_per_atom": 2.9, "centre_eV": -3.44, "lower_mark_eV": -4.2, "upper_mark_eV": -1.8}, "O 2p": {"electrons_per_atom": 4.8, "centre_eV": -2.19, "lower_mark_eV": -4.0, "upper_mark_eV": -0.4}}, "shares_within_0.3_eV_of_the_valence_band_top_percent": {"O 2p": 93, "Ti 3d": 3, "V 3d": 2, "the rest": 2}, "shares_within_0.3_eV_of_the_conduction_band_bottom_percent": {"Ti 3d": 51, "V 3d": 38, "O 2p": 9, "the rest": 1}, "shares_of_the_highest_filled_state_percent": {"O 2p": 98, "the rest": 2}, "shares_of_the_lowest_empty_state_percent": {"Ti 3d": 58, "V 3d": 39, "O 2p": 2, "the rest": 1}}, "structure": {"cell": {"a": 6.831, "b": 8.861, "c": 7.143, "beta": 113.66}, "sites": [["Na", "4e", 0, 0.3205, 0.25], ["Ti", "4a", 0, 0, 0], ["V", "4e", 0, 0.6776, 0.25], ["O", "4e", 0, 0.0608, 0.25], ["O", "8f", 0.0951, 0.2095, 0.6105], ["O", "8f", 0.1947, 0.4383, 0.9094]], "relaxed_in": "r²SCAN", "starting_structure": "a calculated one from the Alexandria database"}, "ground_state": {"method": "r²SCAN", "program": "our DFT code", "energy_above_hull_meV_per_atom": 5, "magnetic_order": "none"}, "run_times": {"this_property": ["Our DFT code, r²SCAN single point with density of states (16 atoms, 100 k-points, 1,089-point k-mesh for the density of states): 26 s on 16 vCPUs (Intel Xeon)."]}}